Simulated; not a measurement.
{"material": "amorphous SiO₂/largely crystalline HfO₂ with an oxide layer of 50% Eu and 50% Lu, at 10.9×10¹⁴ cations/cm²", "family": "thinner and thicker dipole layers between amorphous silica and largely crystalline hafnia", "design": {"dopant": "Eu", "codopant": "Lu", "share": 50, "cations": 12}, "added_cations_1e14_per_cm2": {"Eu": 5.44, "Lu": 5.44}, "method": "Learned potentials made this structure. NEP89 quenched the two films, and PET-MAD relaxed them, and then, with every mass set to 25 u, melted the middle of the stack at 5000 K, held it at 3200 K for 4.5 ps, cooled it to 1400 K in 9 ps and then to 100 K, and relaxed it. r²SCAN in VASP at 420 eV (PAW, Γ point, dipole correction) then relaxed it for up to 12 steps, towards 0.12 eV/Å. Atoms tagged 0 stayed where the potentials put them, and those tagged 2 moved as one body. A threshold shift is the vacuum step of a blank, which is the same stack with a layer of HfO₂, less this stack's. The learned potential is poor for open 4f shells, so it melted Y in place of Eu, and only the DFT relaxation tells the two apart. There Eu is trivalent, with its 4f electrons held in the core, so their levels are left out of the gap. Our DFT code has no PAW file of Eu, Gd or Yb with 4f in the core, so VASP calculated these cells. The undoped ones are our DFT code's. The blank's layer has as many cations as this one. What HSE06 adds to the blank is taken from a blank with eight. No cell was tested for whether bonds still join the silica to the hafnia.", "check_against_measurements": "At this dose the method failed its check. With La, Al and Y, mean shifts from the blank were 0.37 V off, where predicting no shift gives 0.29, though the three came out in the measured order. From the stack with no layer, which wasn't the check's zero, they were 0.20 V off. The measured values were interpolated or scaled from other doses, and the other elements and quantities are unchecked at this one. No measured shift was compared for Eu. No measured shift was compared for Lu.", "limits": "There is no silicon channel, gate metal or fixed charge, and the layer was put at the interface by hand. The potentials have no explicit long-range electrostatics. PET-MAD's energies favour large dipoles more than r²SCAN's do, so it probably exaggerates differences between layers. The slab's free faces can set its gap. The melt's height is fixed by an assumed volume for each oxide, which the added thickness mostly repeats.", "note": "This is one small glass. Its step scatters from glass to glass by 0.6 to 1.2 V, depending on the layer, so only the mean of many is a prediction. A state's shares are of its weight inside VASP's PAW spheres, and another division would give other shares.", "zero_of_the_shifts": "The blank only adds HfO₂ to HfO₂, which should shift nothing, yet its vacuum step lies 0.41 ± 0.05 V from that of the stack with no layer, for an unknown cause. So the zero of these shifts is unsure by about that much, and those from the blank were mostly more negative than the measured ones.", "threshold_shift_of_all_cells_V": {"mean": -0.545, "standard_error": 0.083, "cells": 128, "mean_from_the_stack_with_no_layer": -0.135}, "r2SCAN": {"vacuum_step_hafnia_less_silica_eV": -1.39, "slab_gap_eV": 3.68, "highest_filled_state_shares": {"Si": 0.0, "O": 0.84, "Hf": 0.0, "Lu": 0.03, "Eu": 0.12}, "lowest_empty_state_shares": {"Si": 0.0, "O": 0.15, "Hf": 0.85, "Lu": 0.0, "Eu": 0.0}, "threshold_shift_V": -0.215, "largest_force_left_eV_per_angstrom": 0.631, "dopants": {"Eu": {"effective_coordination_number": 5.26, "oxygen_bond_angstrom": 2.311, "share_of_its_oxygens_on_Si": 0.29, "share_of_its_oxygens_on_Hf": 0.5}, "Lu": {"effective_coordination_number": 5.39, "oxygen_bond_angstrom": 2.186, "share_of_its_oxygens_on_Si": 0.38, "share_of_its_oxygens_on_Hf": 0.5}}, "Si_O_Si_bridges": 42, "oxygens_on_one_Si": 12, "O_O_bonds": 0}, "structure_from_the_learned_potentials": {"cell_angstrom": [10.5, 10.5, 30.0], "elements": "Si Si Si O Si O Si O O O O Si Si Si Si O O Si O Si Si O O Si O Si O O Si O O Si O Si O Si Si O Si Si Si O O O O O O O O Si O O O O Si O O O O O O O O O O O O O O O O O O Hf Hf O O O O O O O O O Hf O O O O O O O O Hf O O O Hf O Hf O O Hf O Hf Hf Hf O O O Hf O O Hf Hf O O Hf O O Hf Hf O O O Hf Hf O O Hf Hf O Hf O O O O Hf Hf O O Hf O O O O Lu O O O O O Eu Lu Eu Eu Lu Eu O Eu Lu O O Eu O O O O O Lu O O O Lu", "tags": "101111000111011101011101101001101000010001110000010101001001000001010111211112112111222122212111221211221122222222112222112121111211212112121221111111111111111111111111111111", "positions_angstrom": [[2.847, 7.308, 11.181], [4.583, 10.281, 5.963], [5.457, 6.127, 10.793], [9.728, 10.355, 12.086], [6.09, 10.278, 12.657], [8.428, 3.77, 9.881], [7.96, 3.932, 8.348], [3.571, 0.845, 5.205], [2.392, 4.998, 7.467], [5.322, 2.565, 11.403], [5.896, 6.97, 9.499], [8.398, 6.087, 11.596], [2.43, 1.911, 5.722], [10.193, 9.503, 15.835], [4.482, 3.205, 10.228], [3.228, 0.522, 9.714], [4.439, 0.126, 7.566], [1.806, 2.589, 11.672], [9.932, 1.533, 7.221], [9.286, 3.351, 11.175], [8.59, 0.557, 11.237], [4.369, 6.915, 11.732], [4.771, 2.489, 8.743], [3.187, 10.459, 11.227], [1.843, 3.304, 13.114], [3.667, 1.329, 8.367], [2.932, 6.772, 9.657], [2.744, 3.464, 5.294], [8.448, 7.494, 6.52], [2.139, 0.988, 11.949], [8.538, 9.593, 15.855], [3.612, 7.319, 6.25], [1.798, 6.648, 12.201], [7.721, 10.218, 5.781], [0.664, 5.128, 5.601], [2.115, 6.365, 8.298], [6.062, 6.389, 7.988], [8.433, 2.136, 11.872], [2.249, 4.91, 5.842], [8.604, 1.15, 8.075], [9.87, 1.815, 5.617], [0.315, 2.884, 11.018], [10.496, 8.328, 10.229], [8.768, 6.406, 10.058], [9.361, 3.34, 5.28], [0.924, 1.578, 5.152], [7.606, 2.42, 7.89], [9.434, 7.773, 7.797], [8.337, 8.736, 5.479], [9.95, 7.232, 9.234], [4.711, 6.505, 7.128], [2.869, 3.165, 10.581], [7.852, 10.403, 7.394], [6.342, 1.135, 13.519], [9.651, 4.77, 6.023], [9.295, 4.494, 7.596], [0.61, 6.175, 8.832], [6.132, 10.405, 5.436], [3.072, 6.178, 5.194], [8.875, 7.247, 12.602], [4.128, 8.732, 5.664], [7.008, 7.414, 7.213], [8.808, 6.131, 5.689], [6.715, 4.896, 7.978], [2.352, 7.602, 7.259], [9.519, 3.876, 19.103], [8.712, 0.802, 5.038], [2.517, 8.94, 11.325], [2.51, 1.845, 7.349], [8.897, 0.824, 9.644], [4.838, 4.783, 10.176], [0.381, 8.617, 17.096], [8.598, 1.756, 24.889], [3.269, 6.986, 20.788], [8.506, 10.373, 20.731], [4.934, 8.909, 17.274], [1.914, 8.728, 20.932], [8.568, 3.506, 22.934], [4.511, 5.131, 21.238], [4.45, 1.789, 21.283], [0.914, 8.742, 24.962], [4.441, 8.756, 21.264], [7.281, 5.547, 20.441], [6.735, 3.218, 19.882], [4.723, 5.244, 23.419], [8.602, 8.748, 24.898], [8.566, 10.495, 22.942], [5.286, 1.593, 17.426], [5.843, 3.497, 23.122], [3.353, 1.748, 24.901], [8.571, 7.006, 22.933], [6.911, 0.409, 19.665], [0.598, 7.0, 23.133], [3.016, 3.507, 20.879], [0.59, 5.336, 17.569], [9.264, 6.111, 15.713], [3.354, 8.739, 24.889], [7.312, 6.997, 24.515], [9.799, 8.769, 21.286], [9.978, 5.252, 23.42], [4.204, 3.502, 19.205], [9.748, 5.254, 21.316], [7.307, 3.501, 24.515], [3.319, 6.977, 22.941], [8.5, 7.058, 20.859], [2.953, 10.462, 20.845], [9.978, 8.747, 23.432], [3.313, 0.001, 22.944], [3.314, 3.488, 22.935], [3.352, 5.235, 24.895], [9.979, 1.749, 23.427], [0.912, 1.75, 24.957], [0.909, 5.25, 24.953], [7.31, 10.499, 24.523], [9.152, 4.657, 17.109], [2.866, 7.099, 14.972], [0.591, 3.499, 23.136], [2.063, 10.495, 24.532], [6.163, 8.745, 24.946], [0.592, 10.497, 23.149], [5.469, 1.743, 19.422], [5.656, 5.042, 19.21], [6.158, 5.248, 24.944], [1.808, 10.334, 18.891], [8.599, 5.256, 24.886], [0.59, 5.423, 19.663], [5.927, 4.892, 15.848], [1.867, 1.691, 20.858], [4.248, 0.074, 19.326], [2.062, 6.991, 24.526], [0.589, 8.72, 19.322], [1.988, 5.332, 21.155], [4.722, 1.749, 23.424], [9.753, 7.025, 19.302], [6.16, 1.754, 24.948], [9.322, 1.809, 21.103], [7.354, 8.574, 20.457], [4.73, 8.743, 23.422], [8.428, 3.676, 20.775], [5.838, 10.498, 23.138], [7.143, 4.949, 17.62], [2.062, 3.495, 24.523], [5.844, 6.994, 23.124], [4.799, 6.86, 19.388], [1.848, 4.592, 15.442], [6.812, 3.158, 15.258], [8.155, 7.752, 14.642], [9.028, 4.646, 12.153], [1.906, 6.974, 19.17], [4.596, 10.251, 11.978], [0.499, 0.352, 15.56], [6.389, 6.749, 15.308], [4.717, 8.294, 15.218], [2.628, 4.153, 17.428], [0.929, 2.455, 15.164], [0.576, 1.706, 19.021], [2.892, 5.279, 13.74], [3.466, 0.262, 17.19], [2.093, 2.14, 17.055], [6.43, 0.904, 15.697], [0.207, 8.54, 12.272], [9.744, 10.342, 19.195], [1.64, 3.689, 19.302], [6.477, 3.247, 13.038], [4.548, 5.046, 17.222], [6.768, 5.77, 11.723], [9.685, 3.038, 16.241], [6.362, 9.042, 13.695], [10.434, 8.393, 14.58], [5.59, 8.875, 19.293], [4.892, 4.592, 14.042], [7.158, 10.318, 11.419], [4.444, 0.024, 15.277], [0.901, 6.77, 15.934]]}, "structure_after_r2SCAN": {"cell_angstrom": [10.5, 10.5, 30.0], "elements": "Si Si Si O Si O Si O O O O Si Si Si Si O O Si O Si Si O O Si O Si O O Si O O Si O Si O Si Si O Si Si Si O O O O O O O O Si O O O O Si O O O O O O O O O O O O O O O O O O Hf Hf O O O O O O O O O Hf O O O O O O O O Hf O O O Hf O Hf O O Hf O Hf Hf Hf O O O Hf O O Hf Hf O O Hf O O Hf Hf O O O Hf Hf O O Hf Hf O Hf O O O O Hf Hf O O Hf O O O O Lu O O O O O Eu Lu Eu Eu Lu Eu O Eu Lu O O Eu O O O O O Lu O O O Lu", "tags": "101111000111011101011101101001101000010001110000010101001001000001010111211112112111222122212111221211221122222222112222112121111211212112121221111111111111111111111111111111", "positions_angstrom": [[2.833, 7.398, 11.133], [4.583, 10.281, 5.963], [5.454, 6.181, 10.806], [9.718, 10.406, 12.046], [6.067, 10.439, 12.611], [8.368, 3.814, 9.897], [7.96, 3.932, 8.348], [3.571, 0.845, 5.205], [2.392, 4.998, 7.467], [5.176, 2.532, 11.433], [5.88, 6.993, 9.49], [8.413, 6.173, 11.579], [2.43, 1.911, 5.722], [10.194, 9.78, 15.61], [4.461, 3.22, 10.207], [3.188, 0.542, 9.692], [4.439, 0.126, 7.566], [1.814, 2.717, 11.564], [9.932, 1.533, 7.221], [9.282, 3.426, 11.155], [8.589, 0.641, 11.219], [4.338, 6.968, 11.726], [4.771, 2.489, 8.743], [3.172, 10.552, 11.222], [1.88, 3.531, 12.95], [3.667, 1.329, 8.367], [2.95, 6.805, 9.635], [2.744, 3.464, 5.294], [8.448, 7.494, 6.52], [2.146, 1.128, 11.912], [8.558, 9.874, 15.602], [3.612, 7.319, 6.25], [1.748, 6.748, 12.121], [7.721, 10.218, 5.781], [0.664, 5.128, 5.601], [2.115, 6.365, 8.298], [6.062, 6.389, 7.988], [8.466, 2.205, 11.876], [2.249, 4.91, 5.842], [8.604, 1.15, 8.075], [9.87, 1.815, 5.617], [0.3, 2.955, 10.957], [10.512, 8.371, 10.175], [8.771, 6.435, 10.03], [9.361, 3.34, 5.28], [0.924, 1.578, 5.152], [7.606, 2.42, 7.89], [9.434, 7.773, 7.797], [8.337, 8.736, 5.479], [9.961, 7.247, 9.219], [4.711, 6.505, 7.128], [2.823, 3.251, 10.41], [7.852, 10.403, 7.394], [6.34, 1.243, 13.539], [9.651, 4.77, 6.023], [9.295, 4.494, 7.596], [0.616, 6.174, 8.841], [6.132, 10.405, 5.436], [3.072, 6.178, 5.194], [8.9, 7.37, 12.526], [4.128, 8.732, 5.664], [7.008, 7.414, 7.213], [8.808, 6.131, 5.689], [6.715, 4.896, 7.978], [2.352, 7.602, 7.259], [9.32, 4.374, 18.867], [8.712, 0.802, 5.038], [2.505, 9.024, 11.303], [2.51, 1.845, 7.349], [8.922, 0.872, 9.636], [4.896, 4.788, 10.241], [0.322, 8.895, 16.876], [8.386, 2.256, 24.536], [3.079, 7.482, 20.45], [8.3, 10.865, 20.387], [5.517, 9.581, 16.922], [1.724, 9.197, 20.614], [8.356, 4.007, 22.581], [4.331, 5.64, 20.882], [4.23, 2.248, 20.936], [0.701, 9.242, 24.609], [4.238, 9.251, 20.946], [7.088, 6.044, 20.116], [6.484, 3.685, 19.634], [4.51, 5.744, 23.065], [8.389, 9.249, 24.545], [8.353, 10.996, 22.589], [5.002, 2.109, 17.098], [5.63, 3.998, 22.769], [3.14, 2.249, 24.547], [8.359, 7.507, 22.58], [6.705, 0.904, 19.316], [0.386, 7.501, 22.78], [2.785, 3.954, 20.551], [0.396, 5.72, 17.311], [9.197, 6.313, 15.409], [3.141, 9.24, 24.536], [7.1, 7.498, 24.162], [9.6, 9.261, 20.954], [9.766, 5.753, 23.067], [3.993, 3.974, 18.906], [9.536, 5.756, 21.001], [7.094, 4.002, 24.162], [3.107, 7.478, 22.587], [8.314, 7.543, 20.533], [2.734, 10.948, 20.497], [9.766, 9.248, 23.078], [3.1, 0.501, 22.591], [3.101, 3.989, 22.582], [3.139, 5.736, 24.542], [9.766, 2.25, 23.074], [0.699, 2.251, 24.604], [0.696, 5.75, 24.599], [7.097, 11.0, 24.17], [8.998, 4.927, 16.864], [2.787, 7.294, 14.838], [0.378, 4.0, 22.783], [1.851, 10.996, 24.179], [5.95, 9.246, 24.593], [0.379, 10.998, 22.796], [5.232, 2.216, 19.088], [5.448, 5.527, 18.954], [5.945, 5.749, 24.591], [1.58, 10.792, 18.597], [8.386, 5.757, 24.532], [0.401, 5.898, 19.375], [5.866, 5.101, 15.667], [1.661, 2.172, 20.518], [4.045, 0.504, 18.965], [1.849, 7.492, 24.172], [0.391, 9.177, 19.028], [1.809, 5.804, 20.846], [4.509, 2.25, 23.071], [9.569, 7.493, 18.998], [5.947, 2.255, 24.594], [9.088, 2.294, 20.766], [7.169, 9.077, 20.193], [4.517, 9.244, 23.069], [8.183, 4.173, 20.476], [5.625, 10.999, 22.785], [7.037, 5.295, 17.402], [1.85, 3.996, 24.17], [5.632, 7.494, 22.771], [4.61, 7.392, 19.028], [1.671, 4.904, 15.23], [6.946, 3.452, 15.185], [8.104, 7.98, 14.481], [9.051, 4.732, 12.13], [1.727, 7.43, 18.87], [4.581, 10.311, 11.947], [0.603, 0.59, 15.416], [6.366, 6.897, 15.027], [4.674, 8.482, 15.068], [2.51, 4.59, 17.196], [0.787, 2.767, 14.957], [0.264, 2.211, 18.577], [2.853, 5.482, 13.619], [3.166, 0.696, 16.824], [2.019, 2.594, 16.784], [6.357, 0.867, 15.765], [0.237, 8.636, 12.187], [9.502, 10.757, 18.838], [1.447, 4.17, 18.994], [6.49, 3.37, 12.985], [4.434, 5.495, 16.969], [6.782, 5.888, 11.738], [9.706, 3.152, 16.431], [6.362, 9.175, 13.602], [10.431, 8.641, 14.392], [5.469, 9.394, 19.037], [4.783, 4.661, 13.945], [7.129, 10.461, 11.372], [4.242, 0.179, 14.994], [0.777, 7.032, 15.686]]}, "run_times": ["melt and quench of 2 cells with the learned potential PET-MAD, 64 runs (174 atoms): 2,977 to 5,186 s each on 4 vCPUs (AMD EPYC, Intel Xeon).", "r²SCAN relaxation in VASP, 128 runs (174 atoms): 2,202 to 7,858 s each on 16 vCPUs (AMD EPYC, Intel Xeon).", "HSE06 single point in VASP, 4 runs (174 atoms): 1,638 to 2,605 s each on 16 vCPUs (AMD EPYC, Intel Xeon)."]}